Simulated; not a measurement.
{"formula": "BiMnCr2O8", "space_group": "Cmmm", "property": "magnetic moments under pressure", "method": {"name": "r²SCAN+U (U = 1.7 eV on Mn and 1 eV on Cr), from cells of slightly less and more volume with the shape and atoms relaxed, at 0 K", "program": "dft", "known_error": "In our tests of r²SCAN on three strongly magnetic metals, the net moment's fall with pressure was within 12% of the measured one in two of them, but three times too small in YFe₂, and in 29 crystals whose d ln m/d ln V was 1 or more, another meta-GGA found no magnetic order in half, and typically differed by a factor of two in the rest."}, "notes": ["The values leave out spin–orbit coupling.", "The remaining notes are on the crystal's structure and ground state.", "r²SCAN+U can choose the wrong magnetic order, or give one to a crystal that really has none."], "caution": "The crystal's structure or ground state is in some doubt; see the notes after the results.", "structure": {"cell": {"a": 6.413, "b": 6.442, "c": 6.115}, "sites": [["Bi", "2a", 0, 0, 0], ["Mn", "2d", 0, 0, 0.5], ["Cr", "4l", 0, 0.5, 0.2642], ["O", "4g", 0.32, 0, 0], ["O", "4h", 0.3021, 0, 0.5], ["O", "8n", 0, 0.1985, 0.2732]], "relaxed_in": "r²SCAN+U (U = 1.7 eV on Mn and 1 eV on Cr)", "starting_structure": "a calculated one from the Alexandria database"}, "values": {"log_moment_slope_with_log_volume": 0.59, "hydrostatic_bulk_modulus_GPa": 209}, "ground_state": {"method": "r²SCAN+U", "program": "dft", "energy_above_hull_meV_per_atom": 100, "magnetic_order": "ferrimagnetic"}, "notes_on_the_results": {"notes": ["With 2% less and more volume (steps of 0.02 in ln V), and the shape and atoms relaxed, in the same magnetic order, the pressure changes by +4.39 and −3.97 GPa, which is a bulk modulus of 209 GPa. Each 1% of volume changes a by 0.38%, b by 0.40% and c by 0.22%.", "The integral of the spin density's size, which is 0.73 μB per atom, changes by −1.16% when squeezed and by +1.19% when stretched, so d ln m/d ln V is 0.59. The net moment doesn't change.", "The remaining notes are on the crystal's structure and ground state.", "The crystal comes out as a metal with its U, which suits insulators: a U favours moments, and an order of charges or orbitals that would open a gap can be missed."]}, "run_times": {"this_property": ["r²SCAN+U relaxation in a fixed cell, 6 runs (12 atoms, 720 k-points, spin-polarised): from 21 s (3 steps) to 60 s (4 steps) on 16 vCPUs, summing to 3.6 min."]}}